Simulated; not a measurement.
{"formula": "PtSb2", "space_group": "Pa-3", "property": "relaxed structure and ground state", "method": {"name": "revTPSS", "program": "VASP 6.6.1", "in_general": "The crystal is relaxed with density functional theory in VASP, a plane-wave PAW code, using revTPSS, a meta-GGA functional, with spin. DFT starts from a learned potential's guess (PET-MAD or PET-OMat) where that lies near the starting structure, and from the starting structure too where the guess goes far. A few collinear magnetic orders are tried wherever a moment survives, and the relaxation keeps the starting symmetry unless such an order lowers it. All this is at 0 K, for perfectly ordered crystals, without zero-point energy, spin–orbit coupling, a Hubbard U or long-range dispersion forces. VASP gives the energies, forces and stresses, and our own optimiser moves the atoms and the cell, with the stress corrected for the finite cutoff.", "caveats": ["In our tests this functional took one or more elements, which it isn't run on, to energies that seem too low by over 0.1 eV per atom. A compound could do the same."]}, "structure": {"cell": {"a": 6.461}, "sites": [["Pt", "4a", 0, 0, 0], ["Sb", "8c", 0.3741, 0.3741, 0.3741]], "relaxed_in": "revTPSS", "starting_structure": "a measured one from the Crystallography Open Database", "before_relaxation": {"space_group": "Pa-3", "cell": {"a": 6.442}, "sites": [["Pt", "4a", 0, 0, 0], ["Sb", "8c", 0.3753, 0.3753, 0.3753]]}}, "values": {"volume_Å3_per_atom": 22.47, "density_g_per_cm3": 10.8, "formation_energy_eV_per_atom": -0.46, "band_gap_eV": 0.0, "magnetic_order": "none"}, "measured": ["Measured at an unlisted temperature: a = 6.442 Å (Zeitschrift für anorganische und allgemeine Chemie, 1994; COD 9012348). The relaxed volume is 0.9% larger. In the measured cell, the relaxed fractional coordinates put every atom within 0.02 Å of its measured place."], "notes_on_the_results": {"notes": ["Relaxed PtSb₂: space group Pa-3, 12 atoms in the primitive cell, 22.47 Å³ per atom, 10.80 g/cm³", "Neighbours: Pt has 6 Sb at 2.68 Å [octahedron, angles 85 to 95°]. Sb has 3 Pt at 2.68 Å and 1 Sb at 2.82 Å.", "Formation energy: −0.460 eV per atom, from fcc Pt (space group Fm-3m) and rhombohedral Sb (space group R-3m).", "Magnetism: no moments. No lower state came from starting with parallel spins.", "Band gap (revTPSS): none, as the valence and conduction bands overlap, by at least 0.18 eV. The density of states at the Fermi level, averaged over about 0.1 eV, is 0.11 per eV per atom."]}, "run_times": {"this_calculation": ["VASP, revTPSS single point, 3 runs (12 atoms, light settings): from 3.5 min (5×5×5 k-mesh) to 14 min (3×3×3 k-mesh, spin-polarised) on 4 vCPUs, summing to 25 min.", "VASP, revTPSS single point (12 atoms, 250 k-points): 3.8 min on 16 vCPUs (AMD EPYC).", "The learned potential PET-OMat, finite-difference Hessian to precondition DFT's relaxation, 2 runs (12 atoms): 8 to 12 s each on 4 vCPUs (AMD EPYC).", "VASP, revTPSS relaxation, 2 runs (12 atoms): 9.2 min (5×5×5 k-mesh, 4 steps) and 11 min (250 k-points, 3 steps) on 16 vCPUs (AMD EPYC).", "VASP, revTPSS single point with band energies (12 atoms, 250 k-points, bands at 138 k-points): 27 min on 16 vCPUs (AMD EPYC).", "Together these used 15 vCPU-hours."]}}